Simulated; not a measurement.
{"formula": "LaS", "space_group": "Fm-3m", "property": "the optical frequencies, with the atoms that move in each", "method": {"name": "lattice dynamics at Γ, starting from the crystal as relaxed in PBE0", "program": "our DFT code", "run_in": "PBE0", "as_run": ["Our DFT code calculated the vibrations at Γ from displacements in PBE0, for the relaxed crystal. No second code here has checked a metal's vibrations in a hybrid."], "in_general": "The harmonic frequencies at the zone centre of the primitive cell are calculated in the ground state's own method and magnetic order, for a metal or an insulator. They leave out the longitudinal shift, anharmonicity and the rest of the zone, so they can't show that a crystal is stable. Against 15 or more crystals' measurements, r²SCAN's and HSE06's highest frequency was typically 2 or 3% off, more if soft. Our DFT code gives the force constants, or VASP the forces on displaced atoms, from which our own scripts take them. The scripts impose the crystal's symmetry and the acoustic sum rule, and find the modes."}, "values": {"lowest_optical_vibration_at_Γ_in_cm⁻¹": 265, "highest_vibration_at_Γ_without_the_longitudinal_shift_in_cm⁻¹": 265}, "structure": {"cell": {"a": 5.859}, "sites": [["La", "4a", 0, 0, 0], ["S", "4b", 0.5, 0.5, 0.5]], "relaxed_in": "PBE0", "starting_structure": "a measured one from the Crystallography Open Database"}, "notes_on_the_results": {"notes": ["Our DFT code calculated the vibrations at Γ from displacements in PBE0, for the relaxed crystal. No second code here has checked a metal's vibrations in a hybrid.", "Optical vibrations at Γ in cm⁻¹: 265 (×3). Its kinetic energy is 81% S and 19% La.", "Each element's frequency in cm⁻¹, if one of its atoms moved in every primitive cell, all in step, with the other atoms held, as a root mean square over sites and directions: La 115 and S 239. The root mean square of all the frequencies at Γ, with the three acoustic ones as zero, is 188 cm⁻¹."]}, "run_times": {"this_calculation": ["Our DFT code, PBE0 finite-difference Γ-point phonons with their ground state (2 atoms, 16×16×16 k-mesh): 92 s on 32 vCPUs (AMD EPYC).", "Our DFT code, r²SCAN single point with band energies (2 atoms, 1,024 k-points, bands at 145 k-points): 5 s on 4 vCPUs (AMD EPYC).", "Together these used 49 vCPU-minutes."]}}